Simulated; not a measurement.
{"formula": "Np2BrF6", "space_group": "C2/m", "property": "Mössbauer parameters", "of": {"nucleus": "237Np"}, "method": {"name": "r²SCAN", "program": "dft", "known_error": "In our tests its isomer shifts missed 6 measured ones by 6 mm/s on average, of a range of 92."}, "notes": ["The parameters are for atoms at rest. They are calculated with harder PAW data than usual. Velocities are for the γ ray of 59.54 keV. They are calculated without the U, on the structure and in the magnetic order that r²SCAN+U gave. The coupling is eQVzz, for the ground level's tabulated quadrupole moment Q of +3886 mb (Stone, IAEA, INDC(NDS)-0833, 2021).", "The isomer shift is against NpAl₂, from the density at the nucleus by a straight line that is fitted to the measured shifts of 6 sites. So few sites, of which only one is in a metal, make the known error itself unsure. The one of Np(VI) was missed by 16 mm/s when it was left out of the fit. We haven't compared this nucleus's calculated couplings with measured ones.", "Spin–orbit coupling is left out, which can move the gradients at and beside Np. In our tests it moved some heavy elements' by next to nothing, and Bi's in Bi₂Se₃ by over half.", "The gradients are those of the magnetic state, whose order, uneven filling of the orbitals or slight distortion can give a site a gradient or an asymmetry that the structure's symmetry forbids.", "The remaining notes are on the crystal's structure and ground state.", "The ground state's moments on neptunium are the spins alone, without the orbital moments that spin–orbit coupling brings. The real moments on neptunium, and their order, may be quite different, or they may vanish.", "The ground state's two gaps alone don't show whether spin–orbit coupling has inverted the bands.", "r²SCAN+U can choose the wrong magnetic order, or give one to a crystal that really has none."], "caution": "The crystal's structure or ground state is in some doubt; see the notes after the results.", "structure": {"cell": {"a": 11.656, "b": 4.112, "c": 7.34, "beta": 124.49}, "sites": [["Np", "4i", 0.296, 0, 0.2931], ["Br", "2a", 0, 0, 0], ["F", "4i", 0.2064, 0, 0.5399], ["F", "4i", 0.2303, 0, 0.8923], ["F", "4i", 0.4953, 0, 0.6585]], "relaxed_in": "r²SCAN+U (U = 1 eV on Np)", "starting_structure": "a calculated one from the Alexandria database"}, "values": {"sites": {"Np": {"isomer_shift_mm_per_s": 16, "quadrupole_coupling_mm_per_s": null}}}, "ground_state": {"method": "r²SCAN+U", "program": "dft", "energy_above_hull_meV_per_atom": 61, "magnetic_order": "ferromagnetic", "kind_of_order_is_decided_in_this_method": false}, "notes_on_the_results": {"notes": ["At Np the calculation gives a quadrupole coupling eQVzz of +22.44 mm/s, from Vzz = +11.5 at 15° to its shortest bond (to F) and η = 0.47, with Vzz in 10²¹ V/m².", "No quadrupole coupling is given as a value, since the f shell may be partly filled, and this calculation can't be relied on for which of its orbitals are filled.", "No hyperfine field is given, since at Np it usually comes mostly from the 5f electrons' orbital moment, which needs spin–orbit coupling.", "The remaining notes are on the crystal's structure and ground state.", "The crystal's relaxation began in space group Immm with 9 atoms in the primitive cell, and didn't keep that symmetry.", "The magnetic order is undecided, since the lowest states are too close to rank with confidence.", "The electrons with a U may settle in several states, and this is the lowest that a search found in this cell. An order of f orbitals can distort a crystal far more here than it really does."]}, "run_times": {"this_property": ["r²SCAN single point (9 atoms, 72 k-points, spin-polarised): 56 s on 4 vCPUs (Intel Xeon).", "r²SCAN single point (9 atoms, 288 k-points, spin-polarised): 41 s on 16 vCPUs (Intel Xeon).", "r²SCAN single point with electric field gradients (9 atoms, 288 k-points, spin-polarised, 800 eV cutoff): 53 s on 16 vCPUs (Intel Xeon).", "Together these used 29 vCPU-minutes."]}}